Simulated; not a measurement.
{"formula": "GdCuSb2", "space_group": "P4/nmm", "property": "Bader charges", "method": {"name": "r²SCAN, with Bader's analysis of the density", "program": "our DFT code", "known_error": "In our tests on over 100 crystals, our DFT code's and VASP's mean charges of an element differed by 0.01 e in the median, and by about 0.3 e at most, in perchlorates, where our DFT code's match a calculation with all the electrons."}, "notes": ["Sites are numbered by element in the order of the structure's list, and are given only where an element's atoms differ by 0.05 e or more.", "A Bader charge is not an oxidation state: in a salt it's usually smaller, and in an alloy it also counts how the atoms share the space.", "Our own script averages the atoms' charges, and gives any maximum of the density on a bond between two like atoms of a non-metal or metalloid to those atoms.", "Electrons between the atoms, as in an electride, count as an atom's unless the density has a maximum there.", "The values leave out spin–orbit coupling.", "The remaining notes are on the crystal's structure and ground state.", "r²SCAN can choose the wrong magnetic order in a metal."], "caution": "The crystal's structure or ground state is in some doubt; see the notes after the results.", "values": {"mean_charges_e": {"Gd": 1.55, "Cu": -0.1, "Sb": -0.73}, "charges_of_unlike_sites_e": {"Sb1": -0.57, "Sb2": -0.88}, "mean_basin_volumes_Å3": {"Gd": 18.5, "Cu": 15.0, "Sb": 29.6}}, "structure": {"origin_choice": 2, "cell": {"a": 4.284, "c": 10.089}, "sites": [["Gd", "2c", 0.25, 0.25, 0.2522], ["Cu", "2a", 0.75, 0.25, 0], ["Sb", "2b", 0.75, 0.25, 0.5], ["Sb", "2c", 0.25, 0.25, 0.845]], "relaxed_in": "r²SCAN", "starting_structure": "a calculated one from the Materials Project"}, "ground_state": {"method": "r²SCAN", "program": "our DFT code", "energy_above_hull_meV_per_atom": 0, "magnetic_order": "antiferromagnetic", "kind_of_order_is_decided_in_this_method": false}, "notes_on_the_results": {"notes": ["The remaining notes are on the crystal's structure and ground state.", "The magnetic order is undecided, since the lowest states are too close to rank with confidence."]}, "run_times": {"this_property": ["Our DFT code, r²SCAN single point with Bader charges (16 atoms, 256 k-points, spin-polarised): 56 s on 16 vCPUs (AMD EPYC)."]}}